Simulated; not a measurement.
{"formula": "Rh3Pt", "space_group": "Pm-3m", "property": "Bader charges", "method": {"name": "r²SCAN, with Bader's analysis of the density", "program": "our DFT code", "known_error": "In our tests on over 100 crystals, our DFT code's and VASP's mean charges of an element differed by 0.01 e in the median, and by about 0.3 e at most, in perchlorates, where our DFT code's match a calculation with all the electrons."}, "notes": ["A Bader charge is not an oxidation state: in a salt it's usually smaller, and in an alloy it also counts how the atoms share the space.", "Our own script averages the atoms' charges, and gives any maximum of the density on a bond between two like atoms of a non-metal or metalloid to those atoms.", "Electrons between the atoms, as in an electride, count as an atom's unless the density has a maximum there.", "The values leave out spin–orbit coupling."], "values": {"mean_charges_e": {"Rh": 0.1, "Pt": -0.3}, "mean_basin_volumes_Å3": {"Rh": 13.6, "Pt": 15.7}}, "structure": {"cell": {"a": 3.835}, "sites": [["Rh", "3c", 0, 0.5, 0.5], ["Pt", "1a", 0, 0, 0]], "relaxed_in": "r²SCAN", "starting_structure": "a calculated one from the Materials Project"}, "ground_state": {"method": "r²SCAN", "program": "our DFT code", "energy_above_hull_meV_per_atom": 3, "magnetic_order": "none"}, "run_times": {"this_property": ["Our DFT code, r²SCAN single point with Bader charges (4 atoms, 3,456 k-points): 10 s on 4 vCPUs (AMD EPYC)."]}}